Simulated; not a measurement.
{"formula": "ZnS", "space_group": "P3m1", "property": "Seebeck coefficient against doping and temperature", "of": {"carriers": "holes"}, "method": {"name": "Boltzmann equation at a constant relaxation time, on HSE06's bands with spin–orbit coupling, as our own script fitted them to its levels and r²SCAN's", "program": "The DFT code and BoltzTraP2 26.3.1", "known_error": "In our only tests with gaps over 1 eV in r²SCAN, on three oxides and TiCoSb, whose gaps reach 2.2 eV, it fell short of all 14 measured coefficients, typically by a third. Our checks add no k-points between the lines that a note describes, so a value can occasionally be off by several times what they show, above all where many bands cross near an edge, as in a supercell."}, "notes": ["Each mass is that of one parabolic band with as many holes and the same conductivity or Seebeck coefficient.", "The values without an axis are for grains of all orientations side by side.", "While one sign of carrier conducts, the coefficient depends on how the relaxation time changes with energy, and not on its length. The second set of values has scattering in proportion to the density of states, which in doped crystals missed measurements by more, nearly always falling short, and sometimes had the wrong sign.", "The highest power factor is sought among the dopings of 10¹⁷ to 10²¹ per cm³ that give the coefficient the carriers' own sign, and leave the Fermi level within 0.5 eV of the gap.", "Doping only moves the Fermi level in the static crystal's bands, which is crude at 10²¹ per cm³. Phonon drag and polarons are left out, and whether the crystal can be so doped or so heated isn't calculated.", "The remaining notes are on the crystal's structure and ground state.", "The gap in r²SCAN is typically 20 to 30% too narrow, by our tests."], "values": {"net_doping_per_cm3": [1e+18, 1e+19, 1e+20, 1e+21], "seebeck_coefficient_microvolt_per_K": {"300 K": [542, 348, 174, 60], "600 K": [659, 462, 271, null], "900 K": [720, 522, 327, 149]}, "seebeck_coefficient_with_scattering_by_density_of_states_microvolt_per_K": {"300 K": [456, 264, 106, 38], "600 K": [579, 382, 200, null], "900 K": [648, 451, 260, null]}, "seebeck_coefficient_by_axis_microvolt_per_K": {"a": {"300 K": [541, 346, 174, 61], "600 K": [661, 463, 273, 113], "900 K": [723, 525, 330, 153]}, "c": {"300 K": [null, null, null, null], "600 K": [null, null, null, null], "900 K": [null, null, null, null]}}, "conductivity_over_relaxation_time_1e18_per_ohm_m_s": {"300 K": [0.021, 0.21, 2.0, null], "600 K": [0.019, 0.19, null, null], "900 K": [null, null, null, null]}, "conductivity_over_relaxation_time_by_axis_1e18_per_ohm_m_s": {"a": {"300 K": [0.026, 0.26, 2.5, 23], "600 K": [0.024, 0.24, 2.4, 23], "900 K": [0.023, 0.23, 2.3, 23]}, "c": {"300 K": [null, null, null, null], "600 K": [null, null, null, null], "900 K": [null, null, null, null]}}, "fermi_level_below_the_valence_band_top_eV": {"300 K": [-0.09, -0.03, 0.05, 0.2], "600 K": [-0.25, -0.13, 0.0, 0.19], "900 K": [-0.43, -0.26, -0.07, 0.17]}, "conductivity_mass_in_electron_masses": {"300 K": [1.3, 1.4, 1.4, null], "600 K": [1.5, 1.5, null, null], "900 K": [null, null, null, null]}, "seebeck_mass_in_electron_masses": {"300 K": [1.5, 1.5, 1.6, 2.0], "600 K": [1.8, 1.8, 1.9, null], "900 K": [1.9, 1.9, 1.9, 2.0]}, "highest_power_factor_over_relaxation_time_1e10_W_per_m_K2_s": {"300 K": null, "600 K": null, "900 K": null}, "doping_at_that_power_factor_per_cm3": {"300 K": null, "600 K": null, "900 K": null}, "seebeck_coefficient_at_that_power_factor_microvolt_per_K": {"300 K": null, "600 K": null, "900 K": null}, "with_a_coefficient_of_at_least_100_microvolt_per_K": {"highest_power_factor_over_relaxation_time_1e10_W_per_m_K2_s": {"300 K": null}, "doping_at_that_power_factor_per_cm3": {"300 K": null}, "seebeck_coefficient_at_that_power_factor_microvolt_per_K": {"300 K": null}}, "gap_of_these_bands_eV": 3.37}, "structure": {"cell": {"a": 3.809, "c": 43.622}, "sites": [["Zn", "1a", 0, 0, 0], ["Zn", "1a", 0, 0, 0.143], ["Zn", "1a", 0, 0, 0.2861], ["Zn", "1a", 0, 0, 0.5003], ["Zn", "1a", 0, 0, 0.7144], ["Zn", "1b", "1/3", "2/3", 0.0714], ["Zn", "1b", "1/3", "2/3", 0.2145], ["Zn", "1b", "1/3", "2/3", 0.3575], ["Zn", "1b", "1/3", "2/3", 0.6431], ["Zn", "1b", "1/3", "2/3", 0.8572], ["Zn", "1c", "2/3", "1/3", 0.4289], ["Zn", "1c", "2/3", "1/3", 0.5718], ["Zn", "1c", "2/3", "1/3", 0.7858], ["Zn", "1c", "2/3", "1/3", 0.9287], ["S", "1a", 0, 0, 0.0535], ["S", "1a", 0, 0, 0.1966], ["S", "1a", 0, 0, 0.3397], ["S", "1a", 0, 0, 0.5539], ["S", "1a", 0, 0, 0.7679], ["S", "1b", "1/3", "2/3", 0.125], ["S", "1b", "1/3", "2/3", 0.2681], ["S", "1b", "1/3", "2/3", 0.411], ["S", "1b", "1/3", "2/3", 0.6966], ["S", "1b", "1/3", "2/3", 0.9108], ["S", "1c", "2/3", "1/3", 0.4823], ["S", "1c", "2/3", "1/3", 0.6253], ["S", "1c", "2/3", "1/3", 0.8393], ["S", "1c", "2/3", "1/3", 0.9822]], "relaxed_in": "r²SCAN", "starting_structure": "a calculated one from the Materials Project"}, "ground_state": {"method": "r²SCAN", "program": "dft", "energy_above_hull_meV_per_atom": 0, "magnetic_order": "none"}, "notes_on_the_results": {"notes": ["The bands are r²SCAN's, corrected by a fit to HSE06's own levels at 35 k-points. Near the edges the fit misses a point that is left out of it by about 2 meV, on average.", "The bands have a gap of 3.37 eV, against a gap of 2.71 eV in r²SCAN with spin–orbit coupling.", "The sums count the calculated bands' states within 1.2 eV of the band edges, with BoltzTraP2's limit on the Fermi function's argument (fd._FD_XMAX) set to 60. For the second set, our script finds the mean squared velocity at each energy in bins of 0.005 meV, on up to eight randomly shifted k-meshes.", "BoltzTraP2 interpolated the bands from 228 k-points that symmetry leaves distinct, and misses further points near the edges by about 2 meV. The crystal's lattice planes lie up to 43.6 Å apart, so each k-point near a band edge was put on a line of 16 across the zone, at right angles to those planes. As a check, the sums were repeated with lines of half as many, and with a Fourier series that is smoother from one line to the next, each time with other random shifts. That changes the given tables of Seebeck coefficients and conductivities by 5% or less, with a coefficient's size taken as at least 86 μV/K and at most 500. Any that it changes by over 5%, or doesn't give, is null, as is an axis's coefficient wherever its conductivity is. So is any mass or power factor that rests on one, or itself changes by over 10%, or whose best doping isn't settled."]}, "run_times": {"this_property": ["r²SCAN+SOC single point with band energies, 5 runs (28 atoms, 36 k-points): from 41 s (bands at 14 k-points) to 2.0 min (bands at 31 k-points) on 16 vCPUs, summing to 5.4 min.", "Gaussian-process model of a hybrid's correction to the bands, 3 runs: 1 s each on 4 vCPUs (AMD EPYC), summing to 3 s.", "HSE06+SOC single point with band energies, 5 runs (28 atoms, 25 k-points, bands at 6 k-points, light settings): 18 to 29 min each on 16 vCPUs (Intel Xeon), summing to 2.1 h.", "r²SCAN+SOC single point with band energies, 4 runs (28 atoms, 36 k-points, bands at 47 k-points): 1.8 to 6.7 min each on 16 vCPUs (Intel Xeon), summing to 14 min.", "BoltzTraP2, band interpolation and Boltzmann transport, 3 runs (28 atoms, 82 bands): from 3.1 min (120 irreducible k-points) to 12 min (228 irreducible k-points) on 4 vCPUs (AMD EPYC), summing to 22 min.", "Together these used 40 vCPU-hours."]}}